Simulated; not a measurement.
{"formula": "C17H15IN2O", "space_group": "C2", "property": "point defect", "of": {"defect": "H vacancy", "site_is_one_of": [["H", "4c", -0.0007, 0.3536, 0.9223], ["H", "4c", 0.0158, 0.6534, 0.5968], ["H", "4c", 0.0192, 0.4223, 0.6768], ["H", "4c", 0.0917, 0.1355, 0.6474], ["H", "4c", 0.0859, 0.3736, 0.5642], ["H", "4c", 0.0933, 0.046, 0.4789], ["H", "4c", 0.0961, 0.4418, 0.3048], ["H", "4c", 0.1607, 0.6605, 0.7336], ["H", "4c", 0.1646, 0.4282, 0.8147], ["H", "4c", 0.1764, 0.2477, 0.6811], ["H", "4c", 0.2176, 0.8966, 0.6627], ["H", "4c", 0.2172, 0.2857, 0.4881], ["H", "4c", 0.2209, 0.0167, 0.3338], ["H", "4c", 0.2412, 0.1325, 0.0105], ["H", "4c", 0.2438, 0.4544, 0.1222]]}, "method": {"name": "r²SCAN+rVV10 supercell at one k-point, searched from several starting structures in PBEsol, corrected for its size, and set against HSE06's band edges", "program": "VASP 6.6.1, with our DFT code for the band edges and the permittivity, and pydefect 0.10.1 for the correction"}, "notes": ["The remaining notes are on the crystal's structure and ground state.", "In a crystal of molecules, the gap in r²SCAN+rVV10 was typically 35 to 45% narrower than by G₀W₀ in our tests."], "caution": "Some of these results are doubtful; see the notes after them.", "structure": {"cell": {"a": 23.339, "b": 5.365, "c": 15.84, "beta": 132.14}, "sites": [["C", "4c", 0.021, 0.0046, 0.2141], ["C", "4c", 0.0515, 0.5829, 0.6841], ["C", "4c", 0.0515, 0.1252, 0.879], ["C", "4c", 0.0528, 0.3081, 0.9432], ["C", "4c", 0.0544, 0.778, 0.7547], ["C", "4c", 0.0873, 0.749, 0.3828], ["C", "4c", 0.1203, 0.3024, 0.6509], ["C", "4c", 0.1192, 0.0579, 0.9022], ["C", "4c", 0.1208, 0.8786, 0.4824], ["C", "4c", 0.1217, 0.4249, 0.0302], ["C", "4c", 0.1217, 0.5375, 0.3834], ["C", "4c", 0.1296, 0.5, 0.7281], ["C", "4c", 0.1884, 0.18, 0.9914], ["C", "4c", 0.1897, 0.3616, 0.0544], ["C", "4c", 0.1899, 0.7938, 0.5848], ["C", "4c", 0.1902, 0.4514, 0.4867], ["C", "4c", 0.2244, 0.5797, 0.5869], ["H", "4c", -0.0007, 0.3536, 0.9223], ["H", "4c", 0.0158, 0.6534, 0.5968], ["H", "4c", 0.0192, 0.4223, 0.6768], ["H", "4c", 0.0917, 0.1355, 0.6474], ["H", "4c", 0.0859, 0.3736, 0.5642], ["H", "4c", 0.0933, 0.046, 0.4789], ["H", "4c", 0.0961, 0.4418, 0.3048], ["H", "4c", 0.1607, 0.6605, 0.7336], ["H", "4c", 0.1646, 0.4282, 0.8147], ["H", "4c", 0.1764, 0.2477, 0.6811], ["H", "4c", 0.2176, 0.8966, 0.6627], ["H", "4c", 0.2172, 0.2857, 0.4881], ["H", "4c", 0.2209, 0.0167, 0.3338], ["H", "4c", 0.2412, 0.1325, 0.0105], ["H", "4c", 0.2438, 0.4544, 0.1222], ["O", "4c", 0.083, 0.0415, 0.2404], ["N", "4c", 0.0156, 0.8414, 0.2777], ["N", "4c", 0.1196, 0.8779, 0.8407], ["I", "4c", 0.1242, 0.6956, 0.1283]], "relaxed_in": "r²SCAN+rVV10", "starting_structure": "a measured one from the Crystallography Open Database"}, "values": {"stable_charges": null, "transition_levels": null, "formation_energy_with_fermi_level_at_valence_band_top_eV": null, "formation_energy_with_fermi_level_in_mid_gap_eV": null}, "ground_state": {"method": "r²SCAN+rVV10", "program": "our DFT code", "energy_above_hull_meV_per_atom": 203, "magnetic_order": "none"}, "notes_on_the_results": {"notes": ["Charges from +3 to −1 were calculated, in a supercell of 144 atoms whose images lie 10.7 Å apart. There, at one mean-value k-point, away from Γ, VASP relaxed seven defect structures with PBEsol, and then, with r²SCAN+rVV10, the best at each charge that the defect held. A relaxation stops, often at its first step in the second functional, once it is predicted to gain under 4 meV more in the first or 8 meV in the second, and that gain is counted. One that runs out of steps may have up to 50 meV left. The size correction (after Kumagai and Oba) uses a static permittivity of 3.2 to 3.4 by axis. Of the 15 sites that H has, only three were calculated.", "The band edges are HSE06's, by our DFT code, 3.9 eV apart. Aligned by the mean electrostatic potential, HSE06's valence-band top lies 0.34 eV below r²SCAN+rVV10's, and its conduction-band bottom 0.38 eV above r²SCAN+rVV10's, whose gap is 3.14 eV with the supercell's settings. These values leave out spin–orbit coupling, which narrows the ground state's gap by 0.05 eV. Unless it is said below, a deep level stays put while those edges move, so its depth changes by that edge's shift.", "The defect's levels aren't settled, since at a charge of +3 a run didn't finish or didn't settle, and at a charge of +1 the whole cell rearranged. Started from the same rearrangement, the perfect supercell gains nothing that matters in PBEsol, so the rearrangement is the defect's own, and reaches too far for this cell.", "The study goes on without counting those runs of the defect, so none of the numbers below is settled. That leaves no calculated state at a charge of +3 and +1, though one there may be stable. It may lie far lower, so any formation energy below may be far too high, and any charge beyond those that were calculated is a guess. As the Fermi level rises through the gap, the defect's charge goes from 0 to −1. (0/−1) lies 2.93 eV above the valence-band top and 0.93 eV below the conduction-band bottom.", "At a charge of 0, with one unpaired electron and 68% of the atoms' spin on one C, its nearest C (at first 1.08 Å away) moves by under 0.05 Å on average. At a charge of −1, its nearest C (at first 1.08 Å away) moves about 0.15 Å inwards.", "Formation energy, not settled: 2.32 eV with the Fermi level in mid-gap (2.32 eV at the valence-band top and 1.39 eV at the conduction-band bottom), with a chemical potential, counted from the element at 0 K, of −0.32 eV for H, in equilibrium with elemental C, solid CH₄ from the Materials Project, solid NH₃·H₂O and solid H₂O from the Materials Project. By these energies the crystal can't form from H₂, I₂, N₂ and O₂ at 1000 K and 1 bar (−0.71 eV for H, −1.06 eV for I, −1.03 eV for N and −1.10 eV for O), so, of the growths that its competing phases allow, the one that needs the least of those gases is taken, whether or not it is the best. These energies put the crystal 203 meV per atom above its competing phases of other formulas, so it is taken as level with them, which narrows the chemical potentials' range or fixes them.", "At a charge of −1 the defect can capture a hole from the valence-band top, which frees 2.93 eV. Its luminescence isn't settled, since its levels aren't, so these numbers are only for information. The atoms then move, by 2.6 amu^½ Å in mass-weighted distance, and give 0.52 eV to phonons, so the emission peaks at 2.41 eV. Of that relaxation, 0.04 eV is the correction for the cell's size, mostly for the ions' polarisation beyond it. The motion and its forces are only those within the cell. By the forces that set off that motion, the phonons' mean energy is 94 meV, and so the Huang–Rhys factor is 5.5. That makes the band 0.52 eV wide at half its height in the cold, and 0.53 eV at 300 K. The two states' parabolas cross 2.8 eV up, which is the classical barrier to capture without light. Any error in HSE06's gap passes into these energies.", "At a charge of +3 and +1 at least one starting structure didn't settle, or rearranged the whole cell, and is left out. It didn't settle on every site, so a lower one may have been missed.", "These further numbers aren't settled. A state at a charge of +1 isn't counted, since the whole cell rearranged. If it is counted, then by r²SCAN+rVV10's own states, at +1, 0 and −1, (+1/0) lies 0.83 eV above the valence-band top."], "on_the_method": {"known_error": "This sort of defect wasn't checked systematically, but donors' levels deeper than 0.1 eV were 0.4 eV from measured ones on average, and anion vacancies' 0.6 eV; formation energies were 0.5 eV off for Schottky and Frenkel pairs, nearly all in halides, and a like calculation of neutral oxygen vacancies was 0.8 eV off."}}, "run_times": {"this_property": ["Our DFT code, r²SCAN single point, 2 runs (72 atoms): 15 s (12 k-points) and 62 s (81 k-points) on 16 vCPUs (Intel Xeon).", "Our DFT code, r²SCAN single point with band energies, 3 runs (72 atoms): from 30 s (24 k-points, bands at 4 k-points) to 66 s (12 k-points, bands at 61 k-points) on 16 vCPUs, summing to 2.3 min.", "Our DFT code, HSE06 single point (72 atoms, 16 k-points): 3.8 min on 32 vCPUs (Intel Xeon).", "Our DFT code, r²SCAN DFPT Γ-point phonons, permittivity and Born charges with their ground state (72 atoms, 12 k-points, further k-points of its own for the field's response): 6.8 min on 16 vCPUs (Intel Xeon).", "pydefect, finite-size charge corrections, 7 runs: 2 to 5 s each on 4 vCPUs, summing to 19 s.", "Its runs, timed or not, include those on the perfect crystal, and any on an element, but not those behind its hull of competing phases."]}}